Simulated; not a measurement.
{"formula": "Sn3GeO5", "space_group": "P2_1", "property": "Bader charges", "method": {"name": "r²SCAN, with Bader's analysis of the density", "program": "our DFT code", "known_error": "In our tests on over 100 crystals, our DFT code's and VASP's mean charges of an element differed by 0.01 e in the median, and by about 0.3 e at most, in perchlorates, where our DFT code's match a calculation with all the electrons."}, "notes": ["A Bader charge is not an oxidation state: in a salt it's usually smaller, and in an alloy it also counts how the atoms share the space.", "Our own script averages the atoms' charges, and gives any maximum of the density on a bond between two like atoms of a non-metal or metalloid to those atoms.", "The values leave out spin–orbit coupling.", "The remaining notes are on the crystal's structure and ground state.", "The gap in r²SCAN is typically 20 to 30% too narrow, by our tests."], "values": {"mean_charges_e": {"Sn": 1.4, "Ge": 2.44, "O": -1.33}, "mean_basin_volumes_Å3": {"Sn": 22.6, "Ge": 8.2, "O": 14.5}}, "structure": {"cell": {"a": 5.392, "b": 10.031, "c": 5.498, "beta": 93.49}, "sites": [["Sn", "2a", 0.0002, 0, 0.0042], ["Sn", "2a", 0.0592, 0.7475, 0.5074], ["Sn", "2a", 0.4724, 0.2474, 0.0554], ["Ge", "2a", 0.4535, 0.0237, 0.5594], ["O", "2a", 0.1711, 0.6674, 0.8574], ["O", "2a", 0.2388, 0.5762, 0.3614], ["O", "2a", 0.2818, 0.0888, 0.799], ["O", "2a", 0.3212, 0.094, 0.2869], ["O", "2a", 0.4235, 0.8492, 0.5583]], "relaxed_in": "r²SCAN", "starting_structure": "a calculated one from the Open Quantum Materials Database"}, "ground_state": {"method": "r²SCAN", "program": "our DFT code", "energy_above_hull_meV_per_atom": 90, "magnetic_order": "none"}, "run_times": {"this_property": ["Our DFT code, r²SCAN single point with Bader charges (18 atoms, 144 k-points): 19 s on 16 vCPUs (AMD EPYC)."]}}